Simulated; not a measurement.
{"formula": "CaAlO(BO3)", "space_group": "Ccc2", "property": "point defect", "of": {"defect": "Li on Ca's site"}, "method": {"name": "HSE06 supercell at one k-point, with the atoms held where r²SCAN left them after a search in PBEsol, and corrected for its size", "program": "VASP 6.6.1, with our DFT code for the band gap and the permittivities, and pydefect 0.10.1 for the correction", "known_error": "Only two deep acceptors' levels were checked, which were 0.06 and 0.13 eV deeper than measured; it binds localised holes less deeply than our study in r²SCAN, by up to 2 eV in the widest gaps."}, "notes": ["Charges from +3 to −1 were calculated, in a supercell of 84 atoms whose images lie 10.1 Å apart. There, at one mean-value k-point, away from Γ, VASP relaxed 17 defect structures with PBEsol, and then, with r²SCAN, the best at each charge that the defect held. A relaxation stops, often at its first step in the second functional, once it is predicted to gain under 4 meV more in the first or 8 meV in the second, and that gain is counted. One that runs out of steps may have up to 50 meV left. The size correction (after Kumagai and Oba) uses a static permittivity of 5.4 to 8.5 by axis.", "This Li has no valence electron left to give once the defect's charge is −1, so at +1 the further holes are on the host's atoms. Only the nearest neighbours are listed, so longer bonds may be left out.", "The remaining notes are on the crystal's structure and ground state.", "The gap in r²SCAN is typically 20 to 30% too narrow, by our tests."], "caution": "Some of these results are doubtful; see the notes after them.", "structure": {"cell": {"a": 8.259, "b": 15.232, "c": 5.751}, "sites": [["Ca", "8d", 0.1426, 0.093, 0], ["Al", "8d", 0.0136, 0.294, 0.2713], ["B", "8d", 0.2368, 0.39, 0.5342], ["O", "8d", 0.0316, 0.2332, 0.018], ["O", "8d", 0.131, 0.0579, 0.5632], ["O", "8d", 0.1511, 0.3671, 0.7316], ["O", "8d", 0.1881, 0.3611, 0.3169]], "relaxed_in": "r²SCAN", "starting_structure": "a measured one from the Crystallography Open Database"}, "values": {"host_band_gap_eV": 6.59, "stable_charges": [1, 0, -1], "further_charges_may_be_stable": true, "transition_levels": [{"charges": "+1/0", "above_valence_band_eV": 1.16, "below_conduction_band_eV": 5.43}, {"charges": "0/-1", "above_valence_band_eV": 1.22, "below_conduction_band_eV": 5.37}]}, "ground_state": {"method": "r²SCAN", "program": "our DFT code", "energy_above_hull_meV_per_atom": 10, "magnetic_order": "none"}, "notes_on_the_results": {"notes": ["VASP then ran HSE06 on three of the defect's structures and on the perfect cell, with the atoms held. Those are the states that were stable in r²SCAN or might become so, and the hybrid hasn't tested any other charge. The valence-band top is the perfect cell's highest level, moved by r²SCAN's step from its k-point to the true top, and the gap of 6.6 eV is HSE06's by our DFT code.", "As the Fermi level rises through the gap, the defect's charge goes from +1 to 0, then −1. (+1/0) lies 1.16 eV above the valence-band top and 5.43 eV below the conduction-band bottom. (0/−1) lies 1.22 eV above the valence-band top and 5.37 eV below the conduction-band bottom.", "Counting from the valence-band top, the study from r²SCAN's energies, in the same gap, has (0/−1) at 2.20 eV. That study's energy at a charge of 0 isn't plain r²SCAN's, whose self-interaction tends to spread a carrier. The trapped hole's energy is taken from its orbital, as calculated in the same structure without that carrier.", "At a charge of −1, it has 4 O at 2.01 to 2.45 Å, where Ca had 6 O at 2.33 to 2.57 Å (of which 2 O are now 2.69 to 3.30 Å away), and lies 0.4 Å off the site. At a charge of 0, with one unpaired electron and 76% of the atoms' spin on one O, it has 3 O at 1.93 to 2.00 Å, where Ca had 6 O at 2.33 to 2.57 Å (of which 3 O are now 3.13 to 3.33 Å away), and lies 0.8 Å off the site. At a charge of +1, it has 4 O at 2.07 to 2.26 Å, where Ca had 6 O at 2.33 to 2.57 Å (of which 2 O are now 2.75 to 3.22 Å away), and lies 0.6 Å off the site, and one O atom has moved 1.5 Å off its site, and two O have formed a bond of 1.49 Å.", "At a charge of +1, HSE06 leaves a force of 0.9 eV/Å, net of any in the perfect cell, on an atom, so that state might gain up to some tenths of an eV by relaxing. With self-interaction taken out, the study in r²SCAN traps a hole 2.20 eV from the valence-band top, at a charge of 0. Methods can differ by half an eV or more on such a carrier, even on one structure.", "No starting structure put a second hole into the first one's distortion, so a state with two may lie lower than any here, which would deepen its level or add one.", "The charge 0 is stable by only 0.03 eV, which is within this method's error, so it may not be stable at all. In the study in r²SCAN, the last hole at a charge of +1 is bound hardly more deeply, if at all, than one that traps itself in the perfect crystal, which gains 1.17 eV with its self-interaction avoided. So it may belong or pass to the host, and that charge may not be stable. HSE06 often makes so wide a gap too narrow, by a few tenths of an eV or, in the widest, by over 2 eV, so levels may lie further from one edge or both than is given, and one just inside the true gap may be missed."]}, "run_times": {"this_property": ["Our DFT code, r²SCAN single point (28 atoms, 24 k-points): 9 s on 4 vCPUs (AMD EPYC).", "Our DFT code, HSE06 single point (28 atoms, 24 k-points): 47 s on 16 vCPUs (AMD EPYC).", "Our DFT code, r²SCAN single point with band energies (28 atoms, 48 k-points, bands at 4 k-points): 24 s on 4 vCPUs (AMD EPYC).", "Our DFT code, r²SCAN DFPT Γ-point phonons, permittivity and Born charges with their ground state (28 atoms, 24 k-points, further k-points of its own for the field's response): 74 s on 16 vCPUs (AMD EPYC).", "pydefect, finite-size charge corrections, 29 runs: 2 to 4 s each on 4 vCPUs (AMD EPYC), summing to 79 s.", "Its runs, timed or not, include those on the perfect crystal, and the semilocal search for the defect's structures."]}}